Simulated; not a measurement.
{"formula": "Rh6Zn5Ga", "space_group": "Cmmm", "property": "orbital make-up of the electronic states", "method": {"name": "r²SCAN, with Löwdin's projections of the states", "program": "our DFT code", "known_error": "In our tests on 61 crystals, our DFT code and VASP agreed within 0.05 eV on a centre and 1 point on a share nine times in ten, but another choice of orbitals often changes a share by 10 to 60% of itself, and typically moves a centre by 0.1 eV, or by 0.3 for an early metal's d and 0.7 for a metal's p."}, "notes": ["Our DFT code projects the states on free atoms' orbitals, made orthogonal by Löwdin's method, and our own script averages over energy, so counts and shares are approximate.", "A shell's centre is the mean energy of the middle 80% of its filled states, over all its element's atoms, and its marks are the means around their 10% and 90% points. Its count includes its share of the bonds, so a formally empty shell has one too.", "In our tests against measurement (in arXiv:1505.05245 and arXiv:2007.11150), r²SCAN put the d states of Zn and Cd 1.6 to 3.2 eV too high.", "Energies are from the Fermi level, and states are counted down to −12 eV, or −17 for Zn 3d, Ga 4s and Ga 4p. A shell may have gaps between its marks, so its centre is a mean and needn't be a level. Weight in a distant band can pull a mark far out, and the centre too.", "Densities of states are of both spins, and are converged to about 5%, except beside narrow peaks and in dips. Those at the Fermi level are averaged over about 0.1 eV, so beside a steep edge they take in its tail.", "The rest of the states lies in shells that aren't named, such as most elements' outer s, or in no orbital, as between the atoms. Most metals' empty p shells aren't projected on, so their neighbours' counts and shares take in part of that weight."], "structure": {"cell": {"a": 4.221, "b": 12.663, "c": 5.976}, "sites": [["Rh", "4k", 0, 0, 0.2536], ["Rh", "8n", 0, 0.335, 0.2506], ["Zn", "2b", 0.5, 0, 0], ["Zn", "4i", 0, 0.1668, 0], ["Zn", "4j", 0, 0.1695, 0.5], ["Ga", "2c", 0.5, 0, 0.5]], "relaxed_in": "r²SCAN", "starting_structure": "a calculated one from the Alexandria database"}, "values": {"filled_shells": {"Rh 4d": {"electrons_per_atom": 8.7, "centre_eV": -2.03, "lower_mark_eV": -4.8, "upper_mark_eV": -0.5}, "Zn 3d": {"electrons_per_atom": 10.0, "centre_eV": -6.76, "lower_mark_eV": -7.1, "upper_mark_eV": -5.8}, "Ga 4s": {"electrons_per_atom": 1.2, "centre_eV": -7.15, "lower_mark_eV": -8.9, "upper_mark_eV": -3.0}, "Ga 4p": {"electrons_per_atom": 2.4, "centre_eV": -3.8, "lower_mark_eV": -6.8, "upper_mark_eV": -1.0}}, "states_at_the_fermi_level_per_eV_per_atom": 0.38, "mean_states_per_eV_per_atom_in_ranges_from_the_fermi_level": {"−1.5 to 0 eV": 1.25, "−0.3 to 0 eV": 0.54, "0 to 0.3 eV": 0.34, "0 to 1.5 eV": 0.22}, "shares_at_the_fermi_level_percent": {"Rh 4d": 75, "Ga 4p": 4, "Zn 3d": 2, "Ga 4s": 1, "the rest": 18}, "states_at_the_fermi_level_per_eV_per_atom_of_its_element": {"Rh 4d": 0.58, "Zn 3d": 0.02, "Ga 4s": 0.04, "Ga 4p": 0.19}}, "ground_state": {"method": "r²SCAN", "program": "our DFT code", "energy_above_hull_meV_per_atom": 0, "magnetic_order": "none"}, "notes_on_the_results": {"notes": ["Within 1.5 eV of the Fermi level the density of states, per eV and atom and averaged over about 0.1 eV, is highest (1.88) at −0.65 eV. It stays above half of that from −2.03 to −0.28 eV, which reaches beyond those 1.5 eV. Within 1.5 eV of the Fermi level it is lowest (0.13) at +1.00 eV."]}, "run_times": {"this_property": ["Our DFT code, r²SCAN single point with density of states (12 atoms, 486 k-points, 2,816-point k-mesh for the density of states): 50 s on 16 vCPUs (AMD EPYC)."]}}